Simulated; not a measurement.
{"film": "amorphous In–Ga–Zn oxide (In:Ga:Zn = 1:3:6)", "defect": "one added H", "method": "Plane-wave PAW DFT in VASP 6.6.1, with the potentials In_d, Ga_d_GW, Zn, O and H, at 450 eV, in a periodic amorphous cell of about 72 metal atoms, made self-consistent at the one k-point (¼, ¼, ¼). Each run begins with a rough one in PBEsol, which in a charged cell gives a BRMIX warning, as it starts from neutral atoms. Every run is a single point at a structure that r²SCAN relaxed in our DFT code, in a cell that a learned potential had quenched. A defect's structure is a minimum from a search about one site. It needn't be the lowest there, nor its charge the stable one. The cell has one defect for about 100 O, and a uniform background cancels any charge. Its O are matched to the perfect film's by the least movement, which also names any vacant site, and a distance from the defect is from the nearest of that site and its H. r²SCAN and LAK are meta-GGAs, and HSE06 is a screened hybrid. A shift is a core electron's binding energy, as XPS sees it, less its element's mean in the perfect cell. An initial-state shift has no hole, and is that of the depth of r²SCAN's 1s level, for the metals too. A shift with the hole comes from the cost in total energy of taking an electron from one atom's O 1s, In 3d, Ga 2p or Zn 2p shell and out of the cell, while the valence electrons relax, without spin, and the atoms and the other core electrons are held. That cost less the 1s level's depth is set against its mean over eight O, or two atoms of that metal, drawn at random from the perfect cell, and the difference is added to the initial-state shift. A defect's cell is aligned with the perfect one on the levels of the half of the atoms that lie furthest from the defect. The atoms described are any hydroxyl's O, the nearest metal to any H on metal and, where electrons are trapped, the nearby metal or pair of metals whose spheres gain most s electrons in r²SCAN. Beside an H, those must also match the metals that hold the electrons in our DFT code. If that leaves no O or no metal, the most changed one is added, which is that within 4 Å whose 1s level the defect moves most, up or down. In, Ga and Zn count as bonded to O within 2.65, 2.35 and 2.5 Å, and to H within 2.45, 2.2 and 2.25, and H to O within 1.3.", "film's_making": "The film is modelled by 8 cubic, periodic and stoichiometric cells of 154 atoms, with no surface and no hydrogen of their own. A learned potential cooled each from a melt, at 10 K/ps from 1,900 to 700 K, at no pressure. r²SCAN relaxed the cells to zero pressure, though a cube keeps a shear stress of about 1 GPa, and aged them: it put a vacancy (neutral, and +2) or a proton at each O, or a hydride beside each metal atom, relaxed, undid that and relaxed again, and kept any form that was over 0.04 eV lower with no O–O or metal–metal bond. A wider search can still find lower ones. A sputtered or ALD film isn't made so, and its structure may differ.", "known_errors": "An initial-state shift can have the wrong sign beside a defect: in our first 450 or so defects, r²SCAN's hole added 0.4 to 1.0 eV at a hydroxyl, and took 0.3 to 1.0 eV from a metal with trapped electrons, 0.2 ± 0.1 from a hydride's metal and 0.1 ± 0.2 from an O beside a vacancy. Beside a charged defect that was alone, with no free carriers, the shifts would be roughly 0.2 eV higher for each positive charge and lower for each negative one, which can be 100% of them, and that isn't added. The few drawn atoms leave the zero of the shifts with a hole unsure by about 0.04 eV, or 8% of a shift of 0.5 eV. In five defects' cells, a cutoff of 600 eV or four k-points moved r²SCAN's shifts by at most 0.01 eV, or 2% of their mean size. Between gases, such shifts were within about 5% of those of PySCF with all electrons, though each metal had only two or three gases. No larger cell was tried, and no second code has repeated a film.", "lab_check": "Against hydroxyls' measured O 1s shifts in eight crystalline hydroxides and oxyhydroxides, r²SCAN's were 14% (0.16 eV) off on average, mostly too small, which passes our bar of 25%. LAK's and HSE06's were 12% off. In amorphous InGaZnO₄, ZnGa₂O₄ and ZnAl₂O₄, seven separations of O 1s from a metal's line, less the same in that metal's own oxide, were 92% (0.23 eV) off in r²SCAN, which misses that bar, though the sources themselves scatter by 0.1 to 0.3 eV. The shifts of metal–metal bonds in GaSe and InSe had the right sign and were 33% too small, but are too few for a test. No shift at a vacancy or a hydride was checked.", "series": "XPS shifts: added H atoms in amorphous In–Ga–Zn oxide (In:Ga:Zn = 1:3:6)", "cell": {"name": "cell 8, site 78", "atoms_with_no_defect": "In7 Ga21 Zn42 O84", "side_Å": 12.48, "film's_density_g/cm³": 5.44}, "charge": "+1", "hydrogen_is": "a hydroxyl", "atoms_within_4_Å_of_the_defect_or_described_below,_by_their_numbers_in_this_cell,_xyz_in_Å": "H 154: 0.00 0.00 0.00; O 149: 0.26 -0.77 0.57; O 76: -0.54 1.10 -1.28; Zn 31: 0.86 -1.93 -0.87; Zn 35: 1.67 -0.01 1.76; Zn 51: -1.33 -0.96 1.89; O 122: -1.22 -1.68 -1.61; O 140: -1.99 1.17 1.35; Ga 9: -0.69 -0.18 -2.66; Zn 48: -2.30 1.59 -0.49; Zn 68: -0.38 1.91 2.09; O 78: 1.54 1.99 1.49; O 71: 2.96 0.19 0.03; O 84: -0.14 0.10 3.05; Ga 11: 0.30 2.70 -1.73; Zn 61: -3.05 -1.57 -0.62; Ga 13: 2.81 2.06 0.14; O 100: 1.98 -1.83 -2.35; O 91: 2.13 2.66 -1.49; O 93: -3.11 -1.63 1.37; O 127: -3.60 0.31 -1.28; O 106: 0.69 0.31 -3.76; O 111: 0.61 -3.78 -0.45; O 92: -0.12 3.88 -0.28", "atoms": [{"line": "O 1s of atom 149", "is": "a hydroxyl's O", "neighbours_(and_how_many_O_each_metal_has)": "Zn at 1.94 Å (4 O), Zn at 1.99 Å (5 O), Zn at 2.07 Å (5 O); H at 0.991 Å", "from_the_defect_Å": 0.99, "in_the_perfect_film": "Zn at 1.84 Å (4 O), Zn at 1.87 Å (5 O), Zn at 1.93 Å (5 O)", "moved_from_there_Å": 0.78, "initial-state_shift_in_r²SCAN_eV": 0.97, "of_which_the_change_from_the_perfect_film_eV": 1.81, "shift_with_the_hole_eV": {"r²SCAN": 1.63, "LAK": 1.73, "HSE06": 1.65}}, {"line": "Zn 2p of atom 51", "is": "the most changed metal within 4 Å", "neighbours": "O at 1.97, 1.98, 2.07, 2.23 and 2.29 Å; nearest metal Zn at 2.88 Å", "from_the_defect_Å": 2.5, "in_the_perfect_film": "O at 1.93, 2.00, 2.03, 2.22 and 2.45 Å; nearest metal Zn at 2.91 Å", "moved_from_there_Å": 0.17, "initial-state_shift_in_r²SCAN_eV": 0.32, "of_which_the_change_from_the_perfect_film_eV": 0.48, "shift_with_the_hole_eV": {"r²SCAN": 0.4, "LAK": 0.48, "HSE06": 0.44}}], "other_atoms_within_4_Å": {"columns": "the atom (and its neighbours), its distance from the defect in Å, its initial-state shift in r²SCAN, and the change in that from the perfect film, in eV", "rows": ["O 76 (Ga2Zn) 1.77 0.40 0.41", "Zn 31 (4 O) 2.28 0.08 0.43", "Zn 35 (5 O) 2.43 -0.03 0.37", "O 122 (InGaZn2) 2.63 0.27 0.12", "O 140 (GaZn3) 2.68 0.35 0.28", "Ga 9 (4 O) 2.75 0.26 0.17", "Zn 48 (4 O) 2.84 -0.06 0.24", "Zn 68 (4 O) 2.85 0.25 0.26", "O 78 (GaZn3) 2.93 0.00 0.02", "O 71 (Ga2Zn2) 2.96 -0.04 0.01", "O 84 (GaZn3) 3.05 -0.06 0.38", "Ga 11 (4 O) 3.22 0.14 0.13", "Zn 61 (4 O) 3.48 0.17 0.09", "Ga 13 (4 O) 3.49 0.11 0.03", "O 100 (Zn3) 3.58 -0.52 0.13", "O 91 (Ga2Zn) 3.72 0.48 0.03", "O 93 (InZn3) 3.77 0.14 0.15", "O 127 (GaZn3) 3.83 0.69 0.09", "O 106 (GaZn2) 3.84 -0.49 0.09", "O 111 (InZn3) 3.86 0.01 0.34", "O 92 (Ga3) 3.90 0.58 0.06"]}, "initial-state_shifts_in_r²SCAN_of_the_cell's_83_O_other_than_a_hydroxyl's": {"mean_change_from_the_perfect_film_of_the_13_within_4_Å_eV": 0.16, "greatest_eV": {"here": 1.17, "at_the_same_sites_in_the_perfect_film": 1.15}, "number_over_+0.8_eV": {"here": 1, "at_the_same_sites_in_the_perfect_film": 1}}, "rough_addition_to_the_shifts_beside_the_defect_if_it_were_alone,_with_no_background_or_free_carriers,_as_a_point_charge_in_the_film's_calculated_static_permittivity_eV": 0.23, "mean_seconds_for_one_hole_on_16_vCPUs,_with_the_last_two_starting_from_r²SCAN's_orbitals": {"the start in PBEsol": 309, "r²SCAN": 376, "LAK": 489, "HSE06": 3120}, "run_times": ["r²SCAN ground state, with core levels and field gradients, in VASP, 2 runs (154 to 155 atoms): 492 to 494 s each on 16 vCPUs (AMD EPYC).", "single points with a core hole in r²SCAN, then LAK, then HSE06, in VASP, 2 runs (155 atoms): 4,131 to 4,461 s each on 16 vCPUs (AMD EPYC).", "LAK ground state, with core levels and field gradients, in VASP (155 atoms): 858 s on 16 vCPUs (AMD EPYC).", "HSE06 ground state, with core levels and field gradients, in VASP (155 atoms): 3,765 s on 16 vCPUs (AMD EPYC)."]}